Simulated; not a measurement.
{"formula": "RuOBrCl", "space_group": "Imm2", "property": "a calculation that gave no result", "of": {"calculation": "magnetocrystalline anisotropy", "settings": {"functional": "r2SCAN", "self-consistent": false}}, "method": {"name": "magnetocrystalline anisotropy, for the crystal as relaxed in r²SCAN+rVV10", "program": "dft"}, "notes": ["The remaining notes are on the crystal's structure and ground state.", "Without a U, the gap in r²SCAN+rVV10 of a compound with moments on an open d shell can be several times too narrow.", "r²SCAN+rVV10 can choose the wrong magnetic order, or give one to a crystal that really has none."], "caution": "The crystal's structure or ground state is in some doubt; see the notes after the results.", "structure": {"cell": {"a": 3.623, "b": 3.67, "c": 11.656}, "sites": [["Ru", "2a", 0, 0, 0], ["O", "2b", 0, 0.5, 0.001], ["Br", "2b", 0, 0.5, 0.3514], ["Cl", "2b", 0, 0.5, 0.6375]], "relaxed_in": "r²SCAN+rVV10", "starting_structure": "a calculated one from the Open Quantum Materials Database"}, "ground_state": {"method": "r²SCAN+rVV10", "program": "dft", "energy_above_hull_meV_per_atom": 3, "magnetic_order": "antiferromagnetic"}, "notes_on_the_results": {"notes": ["The anisotropy is not settled, since second variation couldn't be solved, and self-consistent runs alone aren't made for an order of so low a symmetry. The finest k-mesh has 108 points, with a smearing of 0.05 eV.", "The remaining notes are on the crystal's structure and ground state.", "The ground state leaves out spin–orbit coupling, which is strong on Ru, and can change or remove the moments, and with them the order and any gap."]}, "run_times": {"this_calculation": ["r²SCAN single point with force-theorem magnetic anisotropy, stopped by an error (8 atoms, 108 k-points, spin-polarised): 35 s on 16 vCPUs (Intel Xeon).", "r²SCAN single point (8 atoms, 108 k-points, spin-polarised): 33 s on 4 vCPUs (Intel Xeon).", "pymatgen, Ewald sums of magnetic dipoles: 1 s on 4 vCPUs (AMD EPYC).", "Together these used 12 vCPU-minutes."]}}